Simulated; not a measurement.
{"formula": "SbH2Cl6", "space_group": "C2/c", "property": "band gap", "method": {"name": "HSE06, without phonons or spin–orbit coupling, but for the values that name the coupling", "program": "dft", "known_error": "We have no test on such magnets, and in our tests on 44 magnetic insulators of 3d metals HSE06 missed the measured gap by 0.7 eV on average."}, "notes": ["Whether the gap is direct is judged in the zone of the magnetic cell, which is twice as large as the crystal's primitive cell and folds its bands.", "That is with the moments along c, and is only an estimate, since a magnet's band edges may be other states in the two methods.", "The remaining notes are on the crystal's structure and ground state.", "r²SCAN+rVV10 can choose the wrong magnetic order, or give one to a crystal that really has none."], "caution": "The crystal's structure or ground state is in some doubt; see the notes after the results.", "structure": {"cell": {"a": 12.44, "b": 11.225, "c": 6.206, "beta": 100.53}, "sites": [["Sb", "4e", 0, 0.1128, 0.25], ["H", "8f", 0.1222, 0.4763, 0.7993], ["Cl", "8f", 0.1201, 0.0799, 0.6211], ["Cl", "8f", 0.1212, 0.2499, 0.1368], ["Cl", "8f", 0.1296, 0.4139, 0.6267]], "relaxed_in": "r²SCAN+rVV10", "starting_structure": "a calculated one from the Alexandria database"}, "values": {"band_gap_eV": 0.9, "gap_type": "indirect, but nearly direct", "least_direct_gap_eV": 0.92, "band_gap_with_spin_orbit_eV": 0.9, "sizes_of_the_largest_moments_within_atomic_spheres_μB": {"Cl": 0.2, "Sb": 0.17}}, "ground_state": {"method": "r²SCAN+rVV10", "program": "dft", "energy_above_hull_meV_per_atom": 63, "band_gap_eV": 0.35, "band_gap_with_spin_orbit_eV": 0.35, "magnetic_order": "antiferromagnetic"}, "notes_on_the_results": {"notes": ["Spin–orbit coupling doesn't change the gap in r²SCAN+rVV10 on this structure, and so is taken not to change HSE06's.", "The coupling changes the ground state's gap by at most a third, and on average narrows its direct gaps by under a third of the least one, so the bands are taken not to be inverted by it.", "The remaining notes are on the crystal's structure and ground state.", "By the formula's charges, its Sb has a partly filled s shell, so in the real crystal those ions may split into two valences, and have no moments. In our tests the lowest forms of BaBiO₃, SrBiO₃ and BiO₂ had two Bi sites and no moments."]}, "run_times": {"this_property": ["HSE06 single point with band energies (36 atoms, 8 k-points, bands at 4 k-points, spin-polarised): 92 s on 32 vCPUs (Intel Xeon)."]}}